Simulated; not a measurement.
{"formula": "Cr2GeC", "space_group": "P6_3/mmc", "property": "the elastic constants, and the bulk, shear and Young's moduli", "method": {"name": "small strains, starting from the crystal as relaxed in AM05", "program": "VASP 6.6.1", "run_in": "AM05", "as_run": ["VASP strained the relaxed crystal, in AM05."], "in_general": "The cell is strained slightly along each independent direction, its atoms are relaxed, and the elastic constants are read from the stresses, in the ground state's own method and magnetic order. The moduli are Hill's means for a dense polycrystal at 0 K. They say how a perfect crystal gives at first, and nothing of when it yields or breaks. Our DFT code, VASP or ABINIT gives the forces and stresses, and our own scripts fit the constants to them. Outside our DFT code they also relax the atoms, and they correct VASP's stress for its cutoff."}, "notes": ["VASP strained the relaxed crystal, in AM05."], "values": {"bulk_modulus_in_GPa": 223, "shear_modulus_in_GPa": 92, "Young's_modulus_in_GPa": 242}, "structure": {"cell": {"a": 2.89, "c": 11.9}, "sites": [["Cr", "4f", "1/3", "2/3", 0.5857], ["Ge", "2c", "1/3", "2/3", 0.25], ["C", "2a", 0, 0, 0]], "relaxed_in": "AM05", "starting_structure": "a calculated one from the Materials Project"}, "notes_on_the_results": {"notes": ["Elastic constants in GPa (atoms relaxed under strains of about 2%, x along a and y in the plane of a and b): C₁₁ = 341, C₁₂ = 162, C₁₃ = 155, C₃₃ = 378, C₄₄ = 87.3.", "A polycrystal, by Hill's mean: bulk modulus 223 GPa, shear modulus 91.7 GPa, Young's modulus 242 GPa, Poisson's ratio 0.32."]}, "run_times": {"this_calculation": ["The learned potential PET-OMat, finite-difference Hessian to precondition DFT's relaxation, 4 runs (8 atoms): 6 to 8 s each on 4 vCPUs (Intel Xeon), summing to 28 s.", "VASP, AM05 relaxation in a fixed cell for the elastic constants, 4 runs (8 atoms, 3,174 k-points): from 5.0 min (3 steps) to 62 min (4 steps) on 16 vCPUs, summing to 2.1 h.", "Together these used 33 vCPU-hours."]}}